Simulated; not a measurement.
{"formula": "Na3Cu2SbO6", "space_group": "C2/m", "property": "relaxed structure and formation energy", "method": {"name": "r²SCAN+U (U = 3 eV on Cu)", "program": "dft", "known_error": "On oxides, oxysalts and halides of mono- and divalent Cu in our tests, each left out of the fit of its elements' energies, it missed measured formation enthalpies by 0.02 eV per atom on average. Its competing phases and elements may have used one too. Put on one zero, their energies agreed within 0.13 meV per atom in nine of ten, but about one magnetic run in fifty ended in another state."}, "notes": ["A learned potential took the relaxation's first steps, and DFT finished it. No distortion of lower symmetry was looked for, except any that an order of spins or orbitals brings, so the crystal may be unstable against one.", "The values with spin–orbit coupling rest on a further run, with no atom moved and the spins started along c. All the others leave it out.", "The hull is built from a list of measured and predicted phases of these elements, in the same method. Most of those were relaxed by a learned potential and then loosely by DFT, which in a few left the potential's cell as it was.", "The energies of the metals with a U, and of O₂, F₂ and Cl₂, each have a shift that is fitted to measured formation enthalpies.", "A label such as Na1 counts that element's sites, in the structure's order.", "The formation energy is relative to bcc Na, Cu's fitted energy, rhombohedral Sb and O₂'s fitted energy.", "Our list of phases has no other structure of this formula, so none was compared.", "Its gap is called direct or indirect in the zone of the magnetic cell, which is twice as large as the crystal's primitive cell and folds its bands.", "In our tests on ten oxides and oxychlorides of divalent Cu, the gap in r²SCAN with a U missed measured ones by 0.4 eV on average, and was from 1.0 too narrow to 0.4 too wide.", "r²SCAN+U can choose the wrong magnetic order, or give one to a crystal that really has none."], "caution": "Some of these results are doubtful; see the notes after them.", "values": {"formation_energy_eV_per_atom": -1.545, "energy_above_hull_meV_per_atom": 0, "band_gap_eV": 2.25, "gap_is_direct": false, "least_direct_gap_eV": 2.3, "density_g_per_cm3": 5.11, "volume_Å3_per_atom": 11.2, "magnetic_order": "antiferromagnetic", "kind_of_order_is_decided_in_this_method": true, "net_moment_μB_per_formula_unit": 0.0, "formation_energy_with_spin_orbit_eV_per_atom": -1.542, "band_gap_with_spin_orbit_eV": 2.24, "dimensions_of_bonding": 3, "is_polar": false, "nearest_neighbours_Å": {"Sb–O": 1.98, "Cu–O": 2.01, "Na–O": 2.32}, "neighbours": {"Na1": "6 O (4 at 2.32 and 2 at 2.76 Å) [NaO₆ octahedron, uneven bonds, angles 77 to 103°]", "Na2": "6 O (2 at 2.32, 2 at 2.33 and 2 at 2.41 Å) [NaO₆ octahedron, angles 75 to 103°]", "Cu": "6 O (2 at 2.01, 2 at 2.02 and 2 at 2.51 Å) [CuO₆ octahedron, uneven bonds, angles 77 to 102°]", "Sb": "6 O (4 at 1.98 and 2 at 2.08 Å) [SbO₆ octahedron, angles 86 to 94°]", "O1": "2 Cu at 2.01 Å, 1 Sb at 2.08 Å and 3 Na (2 at 2.41 and 1 at 2.76 Å)", "O2": "1 Sb at 1.98 Å, 2 Cu at 2.02 and 2.51 Å and 3 Na (2 at 2.32 and 1 at 2.33 Å)"}, "shortest_distances_of_other_pairs_Å": {"Na–Na": 2.9, "Cu–Cu": 2.95, "Cu–Sb": 2.95, "Na–Sb": 3.15, "Na–Cu": 3.15}, "lowest_mixture_of_other_formulas": [{"formula": "Na3SbO4", "space_group": "P2/c", "share_of_atoms": 0.667, "formation_energy_eV_per_atom": -1.903, "structure_is_from": "the Materials Project"}, {"formula": "CuO", "space_group": "C2/c", "share_of_atoms": 0.333, "formation_energy_eV_per_atom": -0.813, "structure_is_from": "the Materials Project"}], "energy_above_that_mixture_meV_per_atom": -5}, "structure": {"cell": {"a": 5.698, "b": 8.854, "c": 5.815, "beta": 113.56}, "sites": [["Na", "2a", 0, 0, 0], ["Na", "4g", 0, 0.3271, 0], ["Cu", "4h", 0, 0.1665, 0.5], ["Sb", "2d", 0, 0.5, 0.5], ["O", "4i", 0.246, 0, 0.6757], ["O", "8j", 0.202, 0.3363, 0.7224]], "relaxed_in": "r²SCAN+U (U = 3 eV on Cu)", "before_relaxation": {"source": "a calculated one from the Materials Project", "space_group": "C2/m", "cell": {"a": 5.879, "b": 8.944, "c": 5.955, "beta": 114.88}, "sites": [["Na", "2a", 0, 0, 0], ["Na", "4g", 0, 0.3274, 0], ["Cu", "4h", 0, 0.1666, 0.5], ["Sb", "2d", 0, 0.5, 0.5], ["O", "4i", 0.2459, 0, 0.6682], ["O", "8j", 0.1966, 0.3358, 0.7265]]}}, "notes_on_the_results": {"notes": ["The relaxed crystal is itself among the listed phases, one from the Materials Project, and the Materials Project or the COD lists a sample in its space group.", "Occupations of the d shells' natural orbitals, out of 1 for each spin, with U = 3 eV on Cu: Cu, majority 1.00 × 3, 0.99 × 2 and minority 1.00 × 3, 0.99, 0.34.", "The electrons with a U may settle in several states, and this is the lowest that a search found in this cell."]}, "run_times": {"relaxation_and_ground_state": ["r²SCAN+U single point, 9 runs (12 atoms): from 9 s (84 k-points, light settings) to 20 s (84 k-points, spin-polarised, light settings) on 4 vCPUs (AMD EPYC), summing to 2.2 min.", "r²SCAN+U single point, 16 runs (spin-polarised): from 7 s (24 atoms, 24 k-points, light settings) to 35 s (24 atoms, 180 k-points) on 16 vCPUs (AMD EPYC), summing to 3.4 min.", "r²SCAN+U search for the lowest filling of the orbitals, 2 runs (spin-polarised, light settings): 10 s (12 atoms, 3×3×3 k-mesh) and 12 s (24 atoms, 12 k-points) on 4 vCPUs (AMD EPYC).", "r²SCAN+U relaxation (12 atoms, 84 k-points, spin-polarised, 6 steps): 14 s on 16 vCPUs (AMD EPYC).", "r²SCAN+U single point with band energies, 4 runs (24 atoms, spin-polarised): from 11 s (24 k-points, bands at 15 k-points) to 51 s (180 k-points, bands at 97 k-points) on 16 vCPUs (AMD EPYC), summing to 2.5 min.", "r²SCAN+U+SOC single point with band energies (24 atoms, 24 k-points, bands at 15 k-points): 1.7 min on 16 vCPUs (AMD EPYC).", "Together these used 2.2 vCPU-hours."]}}